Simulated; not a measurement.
{"formula": "InF", "space_group": "Pbcm", "property": "band gap", "method": {"name": "HSE06, without phonons or spin–orbit coupling, but for the values that name the coupling", "program": "dft", "known_error": "In our tests on 31 oxides and halides of Zn, Cd, Ga, In, Ge, Sn or Sb, HSE06's gap was nearly always narrower than the measured one, by 0.55 eV on average."}, "notes": ["HSE06's band edges were sought on its k-mesh, at points where the ground state's bands lie at or near their edges, and where its own levels pointed to a narrower gap. So a place that symmetry doesn't fix is usually taken from those bands, and is only rough.", "Coordinates of k are in the reciprocal axes of the conventional cell."], "values": {"band_gap_eV": 0.91, "gap_type": "indirect", "valence_top_at": "zone-boundary point k = (0.5, 0, 0)", "conduction_bottom_at": "near k = (0.5, 0.43, 0.37)", "least_direct_gap_eV": 1.31, "least_direct_gap_at": "zone-boundary point k = (0.5, 0, 0)", "band_gap_with_spin_orbit_eV": 0.89}, "structure": {"cell": {"a": 5.925, "b": 5.459, "c": 4.642}, "sites": [["In", "4d", 0.234, 0.0083, 0.25], ["F", "4d", 0.3887, 0.6107, 0.25]], "relaxed_in": "r²SCAN+rVV10", "starting_structure": "a calculated one, made by putting other elements into a structure from the Materials Project or the Crystallography Open Database and relaxing it with the learned potential PET-OMat"}, "ground_state": {"method": "r²SCAN+rVV10", "program": "dft", "energy_above_hull_meV_per_atom": 36, "band_gap_eV": 0.68, "magnetic_order": "none"}, "notes_on_the_results": {"notes": ["The gap with spin–orbit coupling is HSE06's, less the 0.02 eV that the coupling takes from the gap in r²SCAN on this structure."]}, "run_times": {"this_property": ["HSE06 single point with band energies (8 atoms, 108 k-points, bands at 4 k-points): 19 s on 16 vCPUs (AMD EPYC).", "r²SCAN single point, 2 runs (8 atoms): 6 s (72 k-points) and 8 s (240 k-points) on 4 vCPUs (AMD EPYC).", "r²SCAN single point with band energies (8 atoms, 160 k-points, bands at 171 k-points): 5 s on 16 vCPUs (AMD EPYC).", "r²SCAN single point with band energies (8 atoms, 160 k-points, bands at 15 k-points): 7 s on 4 vCPUs (AMD EPYC).", "r²SCAN+SOC single point with band energies (8 atoms, 120 k-points, with a search for the band edges over many further k-points): 6 s on 16 vCPUs (AMD EPYC).", "Together these used 9.4 vCPU-minutes.", "Of these, the runs added for a study of the band edges with spin–orbit coupling (methods run: r²SCAN, r²SCAN+SOC) used 4.3 vCPU-minutes.", "A calculation may also rest on runs that weren't added for it."]}}